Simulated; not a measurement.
{"formula": "PrNiGa", "space_group": "Pnma", "property": "plasma frequency and Fermi velocity", "method": {"name": "r²SCAN", "program": "Our DFT code and BoltzTraP2 26.3.1", "known_error": "In our tests on 28 metals, its plasma frequencies missed the measured ones by 13% in the median and were mostly too high, most of all in the magnets Fe and FeSn, at 1.7 and 2.6 times the measured."}, "notes": ["BoltzTraP2 interpolated the bands from 7371 irreducible k-points. The sums over the Fermi surface are at 300 K, without spin–orbit coupling. The plasma frequency is Drude's, unscreened. All electrons are taken to have one mean free path λ, which isn't calculated. Correlations that make electrons heavier are left out.", "The remaining notes are on the crystal's structure and ground state.", "Pr is calculated as trivalent, with its 4f electrons held in the core, so their moment and levels are left out. Its PAW file is pslibrary's, regenerated with an added f projector that was set by agreement with VASP."], "structure": {"cell": {"a": 7.433, "b": 4.567, "c": 6.8}, "sites": [["Pr", "4c", 0.0329, 0.25, 0.1816], ["Ni", "4c", 0.3513, 0.25, 0.9227], ["Ga", "4c", 0.1828, 0.25, 0.6094]], "relaxed_in": "r²SCAN", "starting_structure": "a calculated one from the Materials Project"}, "values": {"plasma_frequency_eV": 2.81, "rms_fermi_velocity_1e5_m_per_s": 3.05, "resistivity_times_mean_free_path_1e-16_ohm_m2": 20.3, "lowest_plasma_frequency_eV": 2.71, "highest_plasma_frequency_eV": 2.88, "resistivity_times_mean_free_path_along_best_axis_1e-16_ohm_m2": 19.0, "resistivity_times_mean_free_path_along_worst_axis_1e-16_ohm_m2": 22.2}, "ground_state": {"method": "r²SCAN", "program": "our DFT code", "energy_above_hull_meV_per_atom": 14, "magnetic_order_without_4f_moments": "none"}, "notes_on_the_results": {"notes": ["The plasma frequency is 2.88 eV along b, 2.84 along a and 2.71 along c, with a root mean square of 2.81. On their own k-mesh, these sums have 0.63 states per eV and atom at the Fermi level.", "The resistivity times λ is 19.0 × 10⁻¹⁶ Ω m² along a, 20.0 along b and 22.2 along c, with a harmonic mean of 20.3.", "The remaining notes are on the crystal's structure and ground state.", "The crystal lies 14 meV per atom above another structure of this formula, one built by analogy with a form of LaNiGa, in space group P2_1/c."]}, "run_times": {"this_property": ["Our DFT code, r²SCAN single point with band energies, 18 runs (12 atoms, 192 k-points): from 12 s (bands at 69 k-points) to 64 s (bands at 1,229 k-points) on 16 vCPUs (AMD EPYC), summing to 11 min.", "BoltzTraP2, band interpolation and Boltzmann transport, 5 runs (12 atoms, 8 bands): from 3 s (69 irreducible k-points) to 39 s (2,700 irreducible k-points) on 4 vCPUs (AMD EPYC), summing to 59 s.", "BoltzTraP2, band interpolation and Boltzmann transport (12 atoms, 8 bands, 7,371 irreducible k-points): 4.5 min on 32 vCPUs (AMD EPYC).", "Together these used 5.3 vCPU-hours."]}}